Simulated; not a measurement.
{"formula": "Cs2Sr3Cl8", "space_group": "C2/m", "property": "effective masses", "method": {"name": "r²SCAN+rVV10 without spin–orbit coupling or phonons, as the bare bands' conductivity masses, averaged over each edge's carriers at 300 K", "program": "The DFT code and BoltzTraP2 26.3.1", "known_error": "We have no test on bands as narrow as its holes', whose masses depend strongly on the functional, and whose real carriers often hop as small polarons, while in our tests the electrons' masses of 12 semiconductors were 8% off HSE06's."}, "notes": ["A carrier's mass is the harmonic mean over directions.", "The distance to the next band is the least at one k-point, among the states within 0.1 eV of the edge.", "Coordinates of k are in the reciprocal axes of the conventional cell.", "The remaining notes are on the crystal's structure and ground state.", "The gap of a halide in r²SCAN+rVV10 is typically 25 to 35% too narrow, by our tests."], "structure": {"cell": {"a": 16.26, "b": 8.8, "c": 7.478, "beta": 109.51}, "sites": [["Cs", "4i", 0.2731, 0, 0.8355], ["Sr", "2a", 0, 0, 0], ["Sr", "4h", 0, 0.2586, 0.5], ["Cl", "4i", 0.0963, 0, 0.4068], ["Cl", "4i", 0.3877, 0, 0.5282], ["Cl", "8j", 0.1035, 0.2212, 0.8921]], "relaxed_in": "r²SCAN+rVV10", "starting_structure": "a calculated one from the Alexandria database"}, "values": {"electron_mass_mₑ": 0.5, "electron_masses_by_direction_mₑ": {"along b": 0.46, "at 21° from c": 0.51, "at 14° from [101]": 0.54}, "electron_density_of_states_mass_mₑ": 0.49, "effective_density_of_conduction_states_at_300_K_per_cm3": 8.7e+18, "conduction_bottom_at": "Γ", "distance_to_the_next_conduction_band_eV": 0.96, "hole_mass_mₑ": 11, "hole_masses_by_direction_mₑ": {"along b": 4.9, "at 22° from [10−1]": 20, "at 20° from [101]": 35}, "hole_density_of_states_mass_mₑ": 13, "effective_density_of_valence_states_at_300_K_per_cm3": 1.2e+21, "valence_top_at": "zone-boundary point k = (0.5, 0.5, −0.5)", "distance_to_the_next_valence_band_eV": 0.0}, "ground_state": {"method": "r²SCAN+rVV10", "program": "dft", "energy_above_hull_meV_per_atom": 80, "magnetic_order": "none"}, "run_times": {"this_property": ["r²SCAN+rVV10 single point with band energies, 5 runs (13 atoms, 24 k-points): from 7 s (bands at 37 k-points) to 36 s (bands at 320 k-points) on 16 vCPUs, summing to 2.0 min.", "r²SCAN+rVV10 single point with band energies (13 atoms, 24 k-points, bands at 1 k-point): 15 s on 4 vCPUs (Intel Xeon).", "BoltzTraP2, band interpolation and Boltzmann transport (13 atoms, 12 bands, 476 irreducible k-points): 4 s on 4 vCPUs (AMD EPYC).", "Together these used 33 vCPU-minutes."]}}